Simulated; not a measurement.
{"material": "amorphous Al₈₉Nb₁₁ oxide", "family": "amorphous high-κ oxides", "design": {"base": "Al", "second": "Nb", "second_percent": 11, "third": null, "third_percent": 0, "fourth": null, "fourth_percent": 0, "nitrogen": 0}, "nominal_atomic_percent": {"Al": 34.1, "Nb": 4.21, "O": 61.69}, "method": "One cell of this glass, which learned potentials quenched from the melt and DFT then relaxed. One cell's values scatter about the glass's. Springs kept the hot anions from pairing. So fast a quench leaves more disorder than a real glass has, and the composition may really crystallise or unmix. VASP then calculated the cells in r²SCAN+rVV10 at one k-point, without spin. A cell counts as relaxed if no force is over 0.15 eV/Å. A learned potential proposes how the ions follow a strain or a field, and directions in which it slides are pinned. That can leave one cell's modulus a fifth too high. The moduli are Voigt's averages, an upper bound. Neighbours are counted within 1.32 times the cation's usual distance to its three nearest anions, and their means are over the cations. The mean bond length averages each kind of bond's median. The formation energy is from the elements' crystals and molecules, whose runs had their own cutoff and k-meshes, with no correction. The electrons' responses are plain r²SCAN's. The spectrum is of independent electrons on a finer mesh, with the empty bands raised by HSE06's shift. Tauc's line is fitted where α is 30,000 to 200,000 per cm, and no gap is given where it ends well below the cells' lowest transitions. The index is at 633 nm, from ε∞ in a finite field, with that spectrum's dispersion.", "check_against_measurements": {"summary": "Against measurements on dense films and bulk glasses of oxides and oxynitrides, this method's mean error, and its root-mean-square error in a change, were: density 1% low and 5% (45 cases); Young's modulus 18% low and 21% (29 cases); index 1% high and 3% (34 cases); dielectric constant κ 3% low and 37% (76 cases); Tauc gap 13% low and 23% (31 cases, and 1 with no value). Over amorphous materials of all sorts, they were 1% high and 2% for 50 bond lengths, and 1% high and 13% for 53 coordination numbers. No formation energy or thermal conductivity was compared.", "properties": {"density": {"bar": "met", "least_change_taken_as_resolved": "12%"}, "Young's modulus": {"bar": "missed, with an error in a change of 21% (23% among films), against a bar of 11% and 64% for predicting no change", "least_change_taken_as_resolved": "26%"}, "refractive index": {"bar": "missed, with an error in a change of 4.1% among films, against a bar of 3.5% and 19% for predicting no change", "least_change_taken_as_resolved": "7%"}, "dielectric constant κ": {"bar": "missed, with an error in a change of 37% (45% among films), against a bar of 15% and 90% for predicting no change", "least_change_taken_as_resolved": "57%"}, "Tauc gap": {"bar": "missed, with an error in a change of 23%, against a bar of 9% and 39% for predicting no change", "least_change_taken_as_resolved": "26%"}, "mean bond length": {"bar": "missed, with an error in a change of 2.7% among films, against a bar of 2% and 22% for predicting no change", "least_change_taken_as_resolved": "4%"}, "mean coordination number": {"bar": "missed, with an error in a change of 13% (15% among films), against a bar of 10% and 69% for predicting no change", "least_change_taken_as_resolved": "17%"}}}, "atoms_in_the_cell": {"Al": 34, "Nb": 4, "O": 61}, "density_g_per_cm3": 3.422, "youngs_modulus_gpa": 150.109, "mean_coordination": 4.789, "mean_bond_length_angstrom": 1.841, "formation_energy_ev_per_atom": -3.182, "static_dielectric_constant": 9.039, "refractive_index": 1.756, "tauc_gap_ev": 4.507, "bulk_modulus_gpa": 112.7, "shear_modulus_gpa": 58.728, "electronic_dielectric_constant": 3.012, "hse06_gap_between_levels_at_gamma_ev": 4.187, "failures": [], "structure_from_the_learned_potential": {"cubic_cell_side_angstrom": 10.328, "positions_angstrom": {"Al": [[0.548, 6.925, 4.597], [4.717, 3.429, 5.207], [7.415, 2.996, 4.112], [6.173, 5.674, 2.985], [0.361, 9.787, 6.355], [3.929, 4.737, 0.677], [7.976, 0.08, 4.514], [7.834, 5.719, 5.777], [0.815, 8.417, 9.338], [2.989, 0.047, 8.198], [2.859, 8.189, 4.736], [5.951, 7.948, 4.596], [1.172, 1.763, 7.53], [5.141, 8.075, 7.09], [5.476, 5.174, 8.188], [5.206, 0.894, 6.96], [2.062, 6.395, 1.842], [3.624, 7.54, 9.662], [7.274, 4.663, 0.669], [8.181, 4.72, 8.43], [3.627, 3.309, 8.069], [8.968, 2.577, 6.362], [1.647, 4.224, 5.909], [8.107, 9.221, 10.035], [0.032, 5.364, 9.849], [5.786, 8.656, 1.65], [8.34, 8.409, 6.876], [5.33, 0.825, 3.637], [2.921, 3.415, 3.008], [10.322, 3.576, 3.711], [0.233, 6.584, 7.348], [9.416, 6.115, 2.402], [8.33, 1.671, 1.832], [4.343, 1.642, 1.227]], "Nb": [[7.075, 2.046, 9.38], [3.02, 9.447, 1.994], [10.156, 9.381, 2.083], [1.284, 2.203, 0.577]], "O": [[3.935, 1.606, 7.997], [1.262, 10.058, 2.917], [0.927, 6.698, 9.058], [4.342, 7.652, 5.532], [8.885, 2.926, 3.065], [2.531, 8.849, 9.023], [3.001, 3.769, 4.802], [7.349, 8.466, 1.048], [3.029, 6.249, 0.312], [8.583, 5.461, 10.04], [2.797, 0.655, 0.992], [3.188, 3.033, 0.806], [0.054, 8.554, 7.682], [7.908, 1.651, 5.262], [6.353, 9.708, 4.236], [1.927, 0.301, 6.799], [5.433, 1.886, 10.231], [9.192, 6.895, 6.093], [4.135, 2.104, 2.964], [4.768, 4.053, 6.873], [7.895, 2.994, 0.695], [10.238, 5.371, 3.803], [7.837, 8.609, 8.499], [3.564, 9.533, 3.811], [5.048, 10.319, 1.982], [5.884, 4.086, 4.043], [1.329, 5.956, 6.047], [0.628, 3.677, 10.114], [4.495, 9.654, 7.421], [1.632, 1.242, 9.172], [1.699, 8.254, 1.227], [4.771, 6.938, 8.395], [6.669, 8.21, 6.276], [5.451, 7.433, 2.898], [8.769, 0.065, 2.897], [6.908, 6.427, 4.496], [4.307, 8.482, 0.659], [1.268, 2.946, 2.645], [9.013, 9.509, 5.621], [7.885, 0.632, 0.088], [9.797, 7.761, 3.082], [6.776, 1.704, 2.956], [1.218, 8.498, 5.359], [2.103, 7.096, 3.536], [9.849, 5.091, 7.957], [6.665, 1.046, 7.849], [10.153, 1.21, 1.175], [3.135, 5.005, 2.344], [4.107, 4.491, 9.213], [7.043, 5.645, 7.359], [7.82, 5.482, 2.22], [0.404, 5.888, 1.256], [8.369, 2.982, 8.031], [5.601, 5.0, 1.329], [9.983, 1.184, 6.957], [8.179, 4.043, 5.449], [9.888, 9.029, 0.136], [6.59, 4.202, 9.287], [1.988, 3.352, 7.413], [5.078, 1.639, 5.35], [0.298, 3.192, 5.416]]}}, "structure_relaxed_by_dft": {"cubic_cell_side_angstrom": 10.32, "positions_angstrom": {"Al": [[0.537, 6.936, 4.591], [4.711, 3.425, 5.2], [7.407, 2.989, 4.103], [6.165, 5.665, 2.983], [0.363, 9.781, 6.35], [3.924, 4.733, 0.68], [7.967, 0.071, 4.52], [7.836, 5.713, 5.765], [0.814, 8.415, 9.338], [2.996, 0.045, 8.197], [2.86, 8.182, 4.74], [5.953, 7.937, 4.59], [1.174, 1.76, 7.526], [5.156, 8.065, 7.089], [5.472, 5.17, 8.179], [5.211, 0.888, 6.955], [2.059, 6.388, 1.838], [3.617, 7.533, 9.652], [7.271, 4.661, 0.67], [8.178, 4.716, 8.42], [3.627, 3.306, 8.068], [8.959, 2.574, 6.353], [1.65, 4.224, 5.907], [8.09, 9.214, 10.036], [0.033, 5.366, 9.836], [5.778, 8.646, 1.656], [8.348, 8.403, 6.88], [5.317, 0.822, 3.634], [2.915, 3.406, 3.007], [10.308, 3.575, 3.703], [0.242, 6.586, 7.34], [9.404, 6.12, 2.399], [8.316, 1.659, 1.827], [4.337, 1.636, 1.224]], "Nb": [[7.069, 2.05, 9.376], [3.006, 9.434, 2.001], [10.146, 9.383, 2.073], [1.279, 2.205, 0.582]], "O": [[3.939, 1.605, 7.987], [1.265, 10.065, 2.913], [0.937, 6.696, 9.047], [4.345, 7.646, 5.532], [8.877, 2.916, 3.058], [2.53, 8.844, 9.016], [2.997, 3.769, 4.799], [7.353, 8.453, 1.068], [3.028, 6.246, 0.317], [8.575, 5.462, 10.029], [2.793, 0.651, 0.989], [3.181, 3.032, 0.807], [0.043, 8.542, 7.675], [7.897, 1.646, 5.258], [6.346, 9.694, 4.226], [1.929, 0.293, 6.803], [5.422, 1.891, 10.221], [9.197, 6.888, 6.075], [4.115, 2.09, 2.963], [4.771, 4.046, 6.868], [7.894, 2.991, 0.692], [10.236, 5.373, 3.795], [7.816, 8.601, 8.499], [3.569, 9.526, 3.813], [5.035, 10.308, 1.979], [5.879, 4.079, 4.037], [1.344, 5.962, 6.038], [0.622, 3.682, 10.116], [4.502, 9.641, 7.423], [1.632, 1.243, 9.172], [1.671, 8.256, 1.209], [4.77, 6.928, 8.389], [6.678, 8.202, 6.267], [5.436, 7.419, 2.898], [8.757, 0.063, 2.906], [6.907, 6.418, 4.488], [4.307, 8.468, 0.658], [1.261, 2.943, 2.631], [9.011, 9.499, 5.619], [7.861, 0.627, 0.111], [9.778, 7.764, 3.087], [6.761, 1.701, 2.946], [1.217, 8.499, 5.349], [2.109, 7.115, 3.515], [9.845, 5.091, 7.947], [6.667, 1.042, 7.846], [10.136, 1.2, 1.171], [3.125, 4.999, 2.347], [4.109, 4.489, 9.208], [7.041, 5.638, 7.346], [7.813, 5.473, 2.219], [0.399, 5.893, 1.252], [8.375, 2.979, 8.028], [5.596, 4.989, 1.326], [9.977, 1.183, 6.944], [8.18, 4.038, 5.436], [9.872, 9.03, 0.128], [6.591, 4.192, 9.275], [1.99, 3.35, 7.41], [5.07, 1.635, 5.345], [0.302, 3.194, 5.407]]}}, "run_times": ["melt and quench on the learned potential PET-MAD-S 1.6 (with VASP's single points, to correct its pressure), 6 runs (99 to 100 atoms): 4,561 to 4,673 s each on 4 vCPUs (AMD EPYC).", "r²SCAN+rVV10 relaxation in VASP, 6 runs (99 to 100 atoms): 214 to 415 s each on 16 vCPUs (AMD EPYC, Intel Xeon).", "r²SCAN response to a field in VASP, 4 runs (99 to 100 atoms): 583 to 1,264 s each on 16 vCPUs (AMD EPYC, Intel Xeon).", "r²SCAN+rVV10 force constants in VASP, 4 runs (99 to 100 atoms): 348 to 548 s each on 16 vCPUs (AMD EPYC, Intel Xeon).", "r²SCAN+rVV10 elastic constants in VASP, 6 runs (99 to 100 atoms): 562 to 1,047 s each on 16 vCPUs (AMD EPYC, Intel Xeon).", "HSE06 levels in VASP, 4 runs (99 to 100 atoms): 127 to 172 s each on 16 vCPUs (AMD EPYC, Intel Xeon).", "r²SCAN optical spectrum in VASP, 4 runs (99 to 100 atoms): 271 to 669 s each on 16 vCPUs (AMD EPYC, Intel Xeon)."]}